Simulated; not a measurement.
{"defect": "interstitial H", "place": "2.8 Å into the amorphous Al₂SiO₅ from interface 2, the N face, (000-1), of GaN under Al₂SiO₅", "stack": "Al₂SiO₅ on GaN(0001)", "series": ["interstitial H in a stack of Al₂SiO₅ on GaN(0001), by its depth at interface 1, the Ga face, (0001), of GaN under Al₂SiO₅"], "model": "The clean cell has 275 atoms and is 11.5 × 11.5 Å in the plane. It repeats 13 Å of GaN and 11 Å of amorphous Al₂SiO₅, with no vacuum. The cell is a periodic stack of 13 Å of GaN(0001), at its own r²SCAN lattice in the plane, and 11 Å of amorphous Al₂SiO₅, of about 2.8 g/cm³. The channel's two faces have 14 Ga–O, 7 N–Al, 5 N–Si, 3 N–H and 1 Ga–H bonds. The film has just enough oxygen to close every shell. The learned potentials NEP89 and PET-MAD melted the film and cooled it over about 110 ps, with restraints that kept the faces' chosen bonds, the layers and a small dipole, and kept it from crystallising. It was chosen from several such quenches for a clean gap and a weak field in the channel, in r²SCAN. r²SCAN made and undid 12 defects in it, to let it settle, and relaxed its atoms and its period. A real interface has many local structures, and this is only one model.", "method": "Plane-wave PAW DFT in our DFT code, with waves that fade out about a cutoff of 510 eV and end at 561, the one k-point (¼, ¼, ¼) and 0.01 eV of Gaussian smearing. The meta-GGA r²SCAN and the screened hybrid HSE06 each relaxed all the atoms, at a fixed lattice. The learned potential PET-MAD, which knows no charge, relaxed 70 starts near this site and proposed 26 forms. Rough neutral single points, and then the relaxed states' orbitals, suggested which charges could be stable with the Fermi level between about -0.9 and 4.8 eV on HSE06's scale below. No charge past ±4 was tried, nor past ±2 in a cell that differs from the clean one only by an O atom or an added H. r²SCAN relaxed the likeliest forms, and some that were built by rule, with the charge +1, 0 or −1. In each charge that it held, it also relaxed any new form among the lowest two that another learned potential found from those forms and 32 or more distortions. That search had two rounds, whose starts and forms are counted together, repeats included. The second had more and other distortions, and handed up to twice as many forms to r²SCAN. HSE06 relaxed the lowest of them and further starts, with the charge +1, 0 or −1. Each charge's lowest state was then solved again, in every functional, with a free spin and a search for lower electronic states. A charge counts only if it stays at the defect. Its periodic images are removed by this study's own solution of Komsa and Pasquarello's model, with a Gaussian charge and a fitted dipole between layers of calculated permittivity, lined up at the far atoms. As a check, HSE06 relaxed each state again in a cell of twice the area, without that search. A layer's band edges are calculated apart, in the same functional on a k-mesh, and lined up by the potential at its inner atoms. They are the bulk material's, and lack a thin layer's confinement, though a monolayer's are those of the lone sheet. A crystal's have r²SCAN's shift from spin–orbit coupling, which nothing else has, and a glass's lie in the tails of its bands. No energy has vibrations or temperature.", "known_errors": "Against 10 measured levels of dangling bonds at Si and SiC under SiO₂, HSE06 was 0.58 eV off on average (28% of the gap). That failed our check, as it did no better between like cases than predicting no change. On Si its +1/0 levels were on average 0.31 eV too low (28%), and its 0/−1 levels 0.13 eV too high (12%). On SiC those of a C adatom over a second-layer C, which may not be the measured centre, were 2.01 eV too high (62%). On the hollow site, which was tried afterwards, its +1/0 level was 0.43 eV too low (13%), and its 0/−1 level 0.92 eV too high (28%). Against 46 measured levels of main-group defects in bulk crystals, placed in the middle of such stacks' channels, HSE06 gave a value for 43, and was 0.13 eV off on average (7% of the gap). That missed our marks, but beat predicting no change between like cases. Against 24 measured levels of transition metals placed likewise, HSE06 was 0.18 eV off on average (13% of the gap). That passed our check. Against 9 measured levels in insulators, which are less surely assigned, HSE06 gave a value for 7, and was 0.54 eV off on average (8% of the insulator's calculated gap), mostly too low. That missed our marks, but beat predicting no change between like cases. Against 36 measured valence offsets at insulators, HSE06 was 0.73 eV off on average (36% of their size), mostly too low. That missed our marks, but beat predicting no change between like cases. HSE06's isotropic hyperfine couplings were a median of 22% from 9 measured ones. That missed our marks, but beat predicting no change between like cases. A 4×4 k-mesh moved r²SCAN's formation energies of seven defects by up to 0.03 eV (about 1%) in a stack on Si that is 12 Å wide, and a Si vacancy's by 0.18 eV (about 5%) in one of 11 Å. The search for forms had one round unless the method says two, and it can miss a lower one, above all in a glass. After one round, a harder search put some charge over 0.1 eV lower in r²SCAN in 18 of 70 random defects, by 0.55 eV on average (19% of those formation energies) and up to 1.3. After two, a third round did so in 8 of 50 others, by 0.47 eV on average (23% of those formation energies) and up to 1.0. A state with fewer than two unpaired electrons had our DFT code's light search for lower electronic states, and its standard one lowered none of 180 such states. In 139 defects, VASP's r²SCAN levels on the same structures differed by 0.02 eV on average (0.8% of the first layer's HSE06 gap).", "notes": ["In charge +1 and 0 the atoms ended in different forms in HSE06 and r²SCAN, so part of their difference is one of structure.", "The defect may have further levels in its own layer's wider gap, since a charge whose orbital lies in the bands of GaN can't be kept on it here.", "In charge −1 it lies 1.3 Å into the amorphous Al₂SiO₅ from interface 2, the N face, (000-1), of GaN under Al₂SiO₅.", "At a level outside the gap of GaN, one of the two charges would in time give its carrier to those bands. It stays at the defect here, since this thin cell's gap is wider or its own atoms hold it.", "In the cell of twice the area, the stack rearranged far from the defect in charge +1, so that gives no check."], "conventions": "Edges, levels and orbitals count from each functional's own valence edge of GaN, where that layer comes nearest to the defect. A formation energy has the Fermi level there, and exchanges atoms with H₂ molecules. Atoms keep their numbers in the clean stack. The near atoms' places count from the defect's centre, with z across the layers. Each is at its periodic image nearest that, so a bond may cross the cell's edge. An IAO charge is an atom's charge in our DFT code's intrinsic atomic orbitals. A distortion includes any shift of whole layers against each other, which so small a cell can exaggerate.", "band_edges_eV": {"HSE06": {"GaN": {"valence": 0.0, "conduction": 3.21}, "amorphous Al₂SiO₅": {"valence": -0.91, "conduction": 4.81}}, "HISS": {"GaN": {"valence": 0.0, "conduction": 4.06}, "amorphous Al₂SiO₅": {"valence": -1.15, "conduction": 5.61}}, "TASK": {"GaN": {"valence": 0.0, "conduction": 3.11}, "amorphous Al₂SiO₅": {"valence": -0.73, "conduction": 5.79}}, "r²SCAN": {"GaN": {"valence": 0.0}, "amorphous Al₂SiO₅": {"valence": -0.67, "conduction": 3.95}}, "G₀W₀ from HSE06, in the bulk crystal, on HSE06's scale, with no like correction to the defect's levels": {"known_error": "G₀W₀'s edges aren't shown to be better than the hybrids'. It has no vertex terms or vibrations, its gap of Si is 1.41 eV, or 26% over the 1.12 measured at room temperature, and a start from r²SCAN made seven crystals' gaps 6 to 15% narrower.", "GaN": {"valence": -0.8, "conduction": 3.11}}}, "lowest held charges as the Fermi level rises through the gap of GaN": {"HSE06": ["+1", "−1"], "HISS": ["+1", "−1"], "TASK": ["+1", "−1"], "r²SCAN": ["+1", "−1"]}, "charge_transition_levels": [{"charges": "+1/0", "eV": {"HISS": 5.21, "TASK": 4.4, "r²SCAN": 4.0}, "against GaN": {"over the conduction edge": ["HSE06", "HISS", "TASK", "r²SCAN"]}, "in_HSE06": {"both_charges_can_be_the_lowest": false, "note": "The two charges differ in their bonds, so the distortion and any relaxation energy include that rebonding, which may have a barrier.", "from the edges of GaN, eV": {"under_conduction": -1.58}, "from the edges of amorphous Al₂SiO₅, eV": {"over_valence": 5.7, "under_conduction": 0.01}}}, {"charges": "+1/−1", "eV": {"HSE06": 2.8, "HISS": 3.22, "r²SCAN": 2.13}, "against GaN": {"in the gap": ["HSE06", "HISS", "TASK", "r²SCAN"]}, "in_HSE06": {"both_charges_can_be_the_lowest": true, "note": "The two charges differ in their bonds, so the distortion and any relaxation energy include that rebonding, which may have a barrier.", "from the edges of GaN, eV": {"over_valence": 2.8, "under_conduction": 0.41}, "from the edges of amorphous Al₂SiO₅, eV": {"over_valence": 3.71, "under_conduction": 2.0}}}, {"charges": "0/−1", "eV": {"HISS": 1.22, "TASK": 0.32, "r²SCAN": 0.26}, "against GaN": {"in the gap": ["HSE06", "HISS", "TASK", "r²SCAN"]}, "in_HSE06": {"both_charges_can_be_the_lowest": false, "note": "The two charges differ in their bonds, so the distortion and any relaxation energy include that rebonding, which may have a barrier.", "from the edges of GaN, eV": {"under_conduction": 2.4}, "from the edges of amorphous Al₂SiO₅, eV": {"over_valence": 1.72, "under_conduction": 3.99}, "eV in a cell of twice the area": 0.79}}], "U = E(q+1) + E(q−1) − 2E(q), in eV, by q": {"0": {"HISS": -3.99}}, "charge_states": [{"charge": "+1", "in_HSE06": {"net_spin_moment_mu_B": 0, "atoms": [{"atom": "H276", "bonds_angstrom": {"O274": 1.001}, "iao_charge": 0.39}, {"atom": "Al223", "bonds_angstrom": {"O254": 1.672, "O202": 1.756, "O236": 1.767, "O186": 1.864}, "bond_angles_degrees": [91.1, 103.4, 104.0, 113.6, 113.8, 130.7], "iao_charge": 1.39, "iao_charge_in_the_clean_stack": 1.37}, {"atom": "O233", "bonds_angstrom": {"Si205": 1.645, "Al230": 1.838, "Al184": 2.14}, "bond_angles_degrees": [84.2, 124.7, 147.8], "iao_charge": -0.87, "iao_charge_in_the_clean_stack": -0.86}, {"atom": "O254", "bonds_angstrom": {"Si179": 1.588, "Al223": 1.672}, "bond_angles_degrees": [151.6], "iao_charge": -0.94, "iao_charge_in_the_clean_stack": -0.88}, {"atom": "Al271", "bonds_angstrom": {"O214": 1.692, "O248": 1.807, "O240": 1.908, "O202": 1.938, "O217": 2.092}, "iao_charge": 1.36, "iao_charge_in_the_clean_stack": 1.37}, {"atom": "O274", "bonds_angstrom": {"H276": 1.001, "Al230": 1.822, "Al208": 1.826}, "bond_angles_degrees": [114.3, 116.6, 121.4], "iao_charge": -0.8, "iao_charge_in_the_clean_stack": -0.9}, {"atom": "Si275", "bonds_angstrom": {"O191": 1.629, "O264": 1.639, "O257": 1.67, "N7": 1.725}, "bond_angles_degrees": [88.3, 105.0, 110.0, 111.3, 113.9, 127.7], "iao_charge": 1.66, "iao_charge_in_the_clean_stack": 1.68}], "new_bonds_angstrom": {"Al184–O233": 2.14, "O217–Al271": 2.09, "Al229–O264": 2.0, "O274–H276": 1.0}, "broken_bonds_angstrom": {"Al223–O233": 3.48, "O254–Al271": 3.48, "O274–Si275": 2.67}, "largest_move_of_a_host_atom_angstrom": {"within 5 Å": 1.67, "beyond": 0.34}, "included_correction_for_periodic_images_eV": 0.11, "near_atoms_angstrom": {"H276": [1.71, 0.91, 0.11], "O257": [1.23, 0.73, 1.61], "O274": [2.34, 1.29, -0.58], "O237": [-1.83, 1.39, 1.49], "O259": [-1.72, -1.54, 1.5], "O263": [-0.72, -0.24, -2.66], "Al229": [-0.13, 2.07, 1.92], "O202": [1.26, -1.87, -1.93], "H166": [0.69, -0.78, 2.81], "Al194": [-2.54, -0.13, 1.94], "Al234": [-0.41, -2.11, -2.51], "Al222": [0.03, 1.35, -3.1], "O216": [0.55, 2.82, -2.17], "Al223": [2.29, -2.69, -0.77], "O248": [1.78, 0.54, -3.1], "O186": [2.52, -2.41, 1.06], "Si275": [2.52, 1.67, 2.06], "O264": [1.63, 3.0, 1.7], "Al208": [2.05, 2.94, -1.31], "Al230": [0.79, -0.37], "Al271": [1.59, -1.16, -3.7], "O191": [1.77, 1.34], "O233": [4.46, -0.51, 0.88], "Si205": [3.94, -1.83, 1.71], "O254": [3.83, -2.48, -1.39], "O236": [1.86, -4.38, -0.5], "O240": [0.32, -2.52, -4.13], "N7": [2.86, 1.5, 3.74], "O217": [0.31, -0.44, -5.2], "O214": [2.97, -1.49, -4.62], "Al184": [-5.59, 0.91, 1.6], "Si179": [5.27, -3.03, -1.76]}}, "higher_forms_without_the_electronic_search": {"r²SCAN": [{"eV_higher": 0.04, "net_spin_moment_mu_B": 0, "new_bonds_angstrom": {"Al184–O233": 2.14, "O217–Al271": 2.09, "Al229–O264": 2.0, "O274–H276": 1.01}, "broken_bonds_angstrom": {"Al223–O233": 3.48, "O254–Al271": 3.46, "O274–Si275": 2.67}}, {"eV_higher": 0.25, "net_spin_moment_mu_B": 0, "new_bonds_angstrom": {"O244–Al271": 1.95, "O248–H276": 0.99}, "broken_bonds_angstrom": {"O248–Al271": 3.35}}, {"eV_higher": 0.62, "net_spin_moment_mu_B": 0, "new_bonds_angstrom": {"O257–H276": 0.97}}, {"eV_higher": 0.73, "net_spin_moment_mu_B": 0, "new_bonds_angstrom": {"O202–H276": 0.97}, "broken_bonds_angstrom": {"O202–Al271": 2.32}}]}}, {"charge": "0", "formation_energy_eV": {"HISS": 2.34}, "in_HSE06": {"net_spin_moment_mu_B": 1, "atoms": [{"atom": "H276", "bonds_angstrom": {}, "iao_charge": 0.04}], "largest_move_of_a_host_atom_angstrom": {"within 5 Å": 0.05, "beyond": 0.02}, "hirshfeld_spins": {"H276": 0.76}, "hyperfine_couplings_MHz": [{"atom": "H276", "isotope": "H-1", "isotropic": 1436.6, "principal_values": [1434.8, 1436.8, 1438.1]}, {"atom": "O257", "isotope": "O-17", "isotropic": -26.7, "principal_values": [-36.6, -21.9, -21.5]}, {"atom": "O263", "isotope": "O-17", "isotropic": -14.3, "principal_values": [-20.7, -11.1, -11.1]}, {"atom": "O259", "isotope": "O-17", "isotropic": -13.5, "principal_values": [-18.1, -11.4, -11.2]}], "localised_orbitals": [{"eV": 4.49, "spin": "down", "filling": 0.0, "share_on_the_near_atoms": 0.48, "largest_shares": {"H276": 0.29}}], "included_correction_for_periodic_images_eV": 0.0, "near_atoms_angstrom": {"H276": [0.0, 0.0, 0.0], "O257": [1.21, 1.5, 1.62], "O263": [-0.71, -0.2, -2.54], "O259": [-1.68, -1.56, 1.51], "O202": [1.24, -1.86, -1.62], "Al229": [-0.37, 2.04, 2.0], "O237": [-2.0, 1.4, 1.52], "H166": [0.62, -0.82, 2.76], "Al234": [-0.31, -2.02, -2.44], "O274": [2.79, 1.64, -0.16], "Al194": [-2.59, -0.18, 1.96], "Al222": [0.22, 1.22, -3.08], "O216": [0.59, 2.7, -2.07], "O248": [1.9, 0.34, -2.98], "Al223": [2.47, -2.6, -0.6], "O186": [2.37, -2.63, 1.26], "Si275": [2.84, 1.78, 1.71]}}, "change of HSE06's formation energy in a cell of twice the area, eV": 0.0}, {"charge": "−1", "formation_energy_eV": {"HSE06": 3.17, "HISS": 3.56, "r²SCAN": 2.52}, "in_HSE06": {"net_spin_moment_mu_B": 0, "atoms": [{"atom": "H276", "bonds_angstrom": {"Al229": 1.624}, "iao_charge": -0.27}, {"atom": "Al223", "bonds_angstrom": {"O202": 1.744, "O236": 1.759, "O254": 1.787, "O186": 1.816}, "bond_angles_degrees": [88.0, 92.3, 107.8, 108.2, 124.7, 134.3], "iao_charge": 1.39, "iao_charge_in_the_clean_stack": 1.37}, {"atom": "O233", "bonds_angstrom": {"Si205": 1.62, "Al230": 1.761}, "bond_angles_degrees": [146.9], "iao_charge": -0.9, "iao_charge_in_the_clean_stack": -0.86}], "new_bonds_angstrom": {"Al177–O257": 1.96, "Al229–H276": 1.62}, "broken_bonds_angstrom": {"Al223–O233": 2.54}, "largest_move_of_a_host_atom_angstrom": {"within 5 Å": 1.32, "beyond": 0.22}, "localised_orbitals": [{"eV": 0.25, "spin": "both", "filling": 1.0, "share_on_the_near_atoms": 0.53, "largest_shares": {"H276": 0.27, "N8": 0.13, "O257": 0.07, "N3": 0.06}}], "included_correction_for_periodic_images_eV": 0.14, "near_atoms_angstrom": {"H276": [0.22, 0.51, 1.44], "O263": [-0.78, -0.24, -2.54], "O202": [1.19, -1.89, -1.63], "Al229": [-0.24, 2.0, 1.89], "O259": [-1.72, -1.59, 1.49], "H166": [0.6, -0.77, 2.75], "O237": [-2.12, 1.45, 1.51], "O274": [2.71, 1.61, -0.01], "Al194": [-2.53, -0.16, 1.93], "Al234": [-0.36, -2.04, -2.46], "Al222": [0.12, 1.21, -3.08], "O216": [0.51, 2.64, -2.01], "O248": [1.82, 0.32, -2.97], "O257": [1.43, 2.74, 1.71], "Al223": [2.35, -2.75, -0.65], "O186": [2.44, -2.68, 1.16], "O233": [3.89, -0.98, 0.32], "Si275": [3.03, 2.09, 1.72], "Al230": [4.17, 0.63, -0.33], "Si205": [3.84, -1.92, 1.64], "O254": [3.54, -2.51, -1.97], "O236": [1.9, -4.45, -0.63]}}, "change of HSE06's formation energy in a cell of twice the area, eV": -0.02, "higher_forms_without_the_electronic_search": {"r²SCAN": [{"eV_higher": 0.04, "net_spin_moment_mu_B": 0, "new_bonds_angstrom": {"Al206–O249": 2.09, "O213–Al253": 2.1, "Al223–H276": 1.78, "Al230–H276": 1.73, "Al231–O256": 2.08, "O233–Al253": 1.86}, "broken_bonds_angstrom": {"Al174–O211": 2.92, "O219–Al222": 2.55, "Al223–O233": 3.04, "Al246–O260": 2.63, "O250–Al253": 3.42}}, {"eV_higher": 0.76, "net_spin_moment_mu_B": 0, "new_bonds_angstrom": {"Al184–O233": 2.08, "Al230–H276": 1.69, "O266–Al271": 2.07}, "broken_bonds_angstrom": {"Al223–O233": 3.33, "O240–Al271": 3.43}}, {"eV_higher": 0.8, "net_spin_moment_mu_B": 0, "new_bonds_angstrom": {"Al208–H276": 1.89, "Al229–H276": 1.69}}, {"eV_higher": 1.05, "net_spin_moment_mu_B": 0, "new_bonds_angstrom": {"O217–Al271": 2.2, "Al234–H276": 1.57}, "broken_bonds_angstrom": {"Al174–O211": 2.49, "Al234–O240": 2.87, "O254–Al271": 3.33}}, {"eV_higher": 1.15, "net_spin_moment_mu_B": 0, "new_bonds_angstrom": {"Al222–H276": 1.62}, "broken_bonds_angstrom": {"O156–Al189": 2.37, "Al222–O267": 2.97}}, {"eV_higher": 1.27, "net_spin_moment_mu_B": 0, "new_bonds_angstrom": {"O191–Si205": 1.73, "Al206–O249": 2.15, "Al208–H276": 1.71, "O219–Al232": 2.1, "Al222–H276": 1.75, "Al231–O256": 2.12}, "broken_bonds_angstrom": {"Al174–O211": 2.61, "Al178–O241": 2.81, "O191–Si275": 2.77, "O219–Al222": 2.87}}]}}], "agreement_of_the_functionals": {"formation_energies_of_one_sign": "3 of 3"}, "run_times": ["r²SCAN relaxation in our DFT code, 29 runs (275 to 276 atoms): 123 to 1,150 s each on 16 vCPUs (AMD EPYC, AMD EPYC 9755, Intel Xeon, Intel Xeon 6975P-C).", "search of the defect's forms with the learned potential PET-MAD, 2 runs (276 atoms): 453 to 514 s each on 16 vCPUs (AMD EPYC).", "r²SCAN single point with a search for lower states in our DFT code, 4 runs (275 to 276 atoms): 134 to 585 s each on 16 vCPUs (AMD EPYC, Intel Xeon).", "r²SCAN rough single points on the proposed forms in our DFT code, 5 runs (276 atoms): 59 to 980 s each on 16 vCPUs (Intel Xeon).", "relaxations with a learned potential, and not DFT, 6 runs (276 atoms): 9 to 22 s each on one shared H100.", "HSE06 relaxation in our DFT code, 5 runs (275 to 276 atoms): 426 to 575 s each on 16 vCPUs (AMD EPYC, Intel Xeon, Intel Xeon 6975P-C).", "HSE06 single point with a search for lower states in our DFT code (275 atoms): 43 s on one H200.", "HSE06 relaxation in our DFT code (276 atoms): 1,537 s on 32 vCPUs (Intel Xeon).", "HSE06 single point with a search for lower states in our DFT code, 4 runs (276 atoms): 743 to 2,621 s each on 32 vCPUs (AMD EPYC, Intel Xeon).", "HISS single point with a search for lower states in our DFT code, 3 runs (276 atoms): 859 to 2,982 s each on 32 vCPUs (AMD EPYC, Intel Xeon).", "HISS single point with a search for lower states in our DFT code (275 atoms): 75 s on one H100.", "TASK single point with a search for lower states in our DFT code, 4 runs (275 to 276 atoms): 131 to 428 s each on 16 vCPUs (AMD EPYC, AMD EPYC 9755, Intel Xeon, Intel Xeon 6975P-C).", "HSE06 relaxation in our DFT code (550 atoms): 34 s on one H200.", "HSE06 relaxation in our DFT code, 3 runs (551 atoms): 46 to 69 s each on one H100."]}